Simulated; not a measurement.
{"formula": "Sr3Pd2Ag2Ge4", "space_group": "Immm", "property": "plasma frequency and Fermi velocity", "method": {"name": "r²SCAN", "program": "The DFT code and BoltzTraP2 26.3.1", "known_error": "In our tests on 28 metals, its plasma frequencies missed the measured ones by 13% in the median and were mostly too high, most of all in the magnets Fe and FeSn, at 1.7 and 2.6 times the measured."}, "notes": ["BoltzTraP2 interpolated the bands from 1013 irreducible k-points. The sums over the Fermi surface are at 300 K, without spin–orbit coupling. The plasma frequency is Drude's, unscreened. All electrons are taken to have one mean free path λ, which isn't calculated. Correlations that make electrons heavier are left out."], "structure": {"cell": {"a": 4.467, "b": 4.508, "c": 25.143}, "sites": [["Sr", "2a", 0, 0, 0], ["Sr", "4j", 0.5, 0, 0.35], ["Pd", "4i", 0, 0, 0.2494], ["Ag", "4j", 0.5, 0, 0.0997], ["Ge", "4i", 0, 0, 0.4513], ["Ge", "4j", 0.5, 0, 0.2039]], "relaxed_in": "r²SCAN", "starting_structure": "a calculated one from the Open Quantum Materials Database"}, "values": {"plasma_frequency_eV": 3.81, "rms_fermi_velocity_1e5_m_per_s": 5.09, "resistivity_times_mean_free_path_1e-16_ohm_m2": 18.4, "lowest_plasma_frequency_eV": 2.03, "highest_plasma_frequency_eV": 4.47, "resistivity_times_mean_free_path_along_best_axis_1e-16_ohm_m2": 13.6, "resistivity_times_mean_free_path_along_worst_axis_1e-16_ohm_m2": 54.1}, "ground_state": {"method": "r²SCAN", "program": "dft", "energy_above_hull_meV_per_atom": 28, "magnetic_order": "none"}, "notes_on_the_results": {"notes": ["The plasma frequency is 4.47 eV along a, 4.39 along b and 2.03 along c, with a root mean square of 3.81. On their own k-mesh, these sums have 0.49 states per eV and atom at the Fermi level.", "The resistivity times λ is 13.6 × 10⁻¹⁶ Ω m² along a, 14.1 along b and 54.1 along c, with a harmonic mean of 18.4."]}, "run_times": {"this_property": ["r²SCAN single point with band energies, 7 runs (11 atoms, 200 k-points): from 12 s (bands at 67 k-points) to 30 s (bands at 1,013 k-points) on 16 vCPUs (AMD EPYC), summing to 2.6 min.", "BoltzTraP2, band interpolation and Boltzmann transport, 4 runs (11 atoms, 7 bands): from 4 s (67 irreducible k-points) to 8 s (1,013 irreducible k-points) on 4 vCPUs (AMD EPYC), summing to 21 s.", "Together these used 43 vCPU-minutes."]}}